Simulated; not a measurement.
{"material": "amorphous Al₆₉Zr₁₆Ti₁₀Hf₅ oxide", "nominal_atomic_percent": {"Al": 25.99, "Hf": 1.88, "O": 62.34, "Ti": 3.77, "Zr": 6.03}, "how_its_cells_were_made": "The learned potential PET-MAD-S 1.6 cooled 6 melts of about 100 atoms (starting temperature 3100 to 3300 K) at 67 to 73 K/ps, with its pressure corrected to DFT's, to 45% of their starting temperature, and then to 300 K in a few ps. VASP, in r²SCAN+rVV10 without spin, then relaxed each glass's atoms and volume at 0 K. Springs kept the hot anions from pairing. So fast a quench leaves more disorder than a real glass has, and the composition may really crystallise or unmix.", "cell": "Number 4 of 6. One cell's values scatter about the glass's.", "atoms_in_the_cell": {"Al": 26, "Hf": 2, "O": 63, "Ti": 4, "Zr": 6}, "structure": {"method": "A learned potential's quench, last relaxed in r²SCAN+rVV10 by our DFT code.", "cubic_cell_side_angstrom": 10.486, "positions_angstrom": {"Al": [[8.49, 6.6, 8.95], [0.79, 5.47, 0.4], [8.2, 8.58, 4.49], [3.03, 4.39, 2.7], [6.3, 0.32, 6.12], [10.3, 4.42, 8.02], [3.5, 1.91, 6.84], [8.91, 3.69, 10.25], [0.5, 7.64, 4.52], [7.07, 1.61, 0.52], [4.37, 8.37, 7.27], [6.93, 8.02, 6.66], [7.07, 0.37, 2.96], [4.41, 2.21, 2.05], [3.64, 6.73, 10.0], [7.67, 5.03, 1.51], [2.14, 7.2, 1.9], [0.7, 7.55, 7.7], [5.87, 4.53, 4.0], [3.51, 9.88, 0.93], [4.43, 1.7, 9.65], [1.49, 1.73, 3.15], [0.84, 8.14, 10.23], [8.99, 5.72, 5.71], [1.74, 0.13, 8.78], [5.62, 4.36, 10.22]], "Hf": [[3.91, 7.05, 4.71], [5.81, 7.46, 1.97]], "O": [[5.73, 9.53, 7.43], [4.24, 2.64, 8.22], [8.73, 1.86, 10.21], [7.32, 4.19, 3.13], [0.22, 0.84, 9.3], [2.01, 0.8, 4.58], [9.87, 0.86, 6.59], [3.16, 3.45, 6.12], [8.32, 1.41, 3.71], [0.21, 7.03, 1.22], [0.43, 8.16, 6.14], [2.59, 2.76, 2.33], [7.09, 3.43, 0.33], [2.87, 5.31, 4.17], [3.61, 0.51, 2.32], [8.56, 4.01, 5.46], [5.46, 6.22, 3.7], [7.27, 8.98, 3.02], [10.14, 9.32, 0.42], [8.11, 0.19, 1.34], [4.67, 3.69, 3.05], [1.55, 8.88, 8.65], [3.43, 8.81, 5.84], [5.13, 9.17, 0.78], [0.61, 3.34, 6.82], [8.88, 5.54, 7.49], [8.12, 10.21, 8.79], [7.34, 8.09, 0.37], [6.36, 4.25, 8.34], [0.93, 5.75, 7.45], [7.57, 9.5, 5.82], [7.24, 7.61, 8.33], [7.21, 1.7, 6.92], [10.03, 7.44, 9.05], [5.96, 0.86, 9.79], [1.92, 5.31, 1.73], [6.01, 5.62, 0.95], [9.73, 8.51, 3.64], [2.15, 8.78, 0.95], [2.02, 7.66, 3.63], [2.05, 1.04, 7.29], [5.91, 4.2, 5.79], [5.38, 7.2, 6.34], [4.5, 2.96, 0.38], [4.3, 5.25, 9.31], [9.29, 3.94, 1.6], [3.86, 6.89, 1.3], [8.4, 5.46, 10.25], [4.53, 0.83, 6.09], [0.02, 5.87, 4.79], [1.88, 6.59, 9.93], [4.53, 8.54, 3.42], [6.06, 1.49, 1.98], [0.3, 1.19, 2.0], [7.95, 7.09, 5.43], [8.88, 3.19, 8.26], [4.35, 8.02, 8.99], [5.89, 0.3, 4.31], [3.23, 6.04, 6.53], [7.94, 6.61, 2.33], [3.16, 0.45, 9.9], [0.54, 2.82, 4.29], [0.16, 4.25, 9.77]], "Ti": [[8.99, 1.12, 8.29], [0.77, 1.67, 5.96], [9.86, 0.6, 0.62], [7.43, 3.51, 6.99]], "Zr": [[9.04, 3.15, 3.52], [4.54, 4.64, 7.32], [8.88, 8.23, 1.68], [3.91, 10.24, 4.36], [1.67, 4.84, 5.77], [6.31, 9.22, 9.52]]}}, "density": {"method": "The volume that VASP's r²SCAN+rVV10 gave after the learned potential's quench.", "known_error": "It was 4% from the measured density (root mean square) in 45 oxide glasses and dense films.", "g_per_cm3": 4.04}, "thermal_conductivity": {"method": "Calculated by the harmonic theory of Allen and Feldman, in r²SCAN+rVV10 without spin, by our plane-wave PAW DFT code. That relaxed the cell's atoms again at its volume, to 0.003 eV/Å, and found its force constants by perturbation theory, at 500 eV and Γ. They were interpolated to 4×4×4 wavevectors, with the long-ranged forces of the Born charges. A mode's diffusivity sums its couplings to the others by the heat flux, and we gave that sum's delta function a Gaussian's standard deviation of 1.4 meV, which is four spacings of the lower half of the modes. The modes have Bose–Einstein statistics, and the structure is frozen at every temperature. Anharmonicity, the long free paths of sound waves, any electrons' heat and a film's interfaces are left out.", "known_error": "It usually reads low, and it failed its check on films. For about 55 bulk oxide glasses at room temperature, it gave a median 0.8 of the measured value, and 0.65 to 1.1 for eight in ten. About a quarter of those were measured as diffusivities, which we multiplied by our own heat capacities. For 19 oxide and nitride films the median was 0.8 too, but that range was 0.5 to 1.6, and it predicted the changes between one laboratory's films no better than assuming none. In–Zn and In–Ga–Zn oxides read 0.45 to 0.75, and no oxide of Hf or Zr could be checked. Other temperatures are nearly unchecked, and the cold values can be much lower still, as Si₃N₄'s was at 100 K.", "at_300_k_w_per_m_k": 1.14, "along_x_y_and_z_at_300_k_w_per_m_k": [1.11, 1.1, 1.21], "by_temperature_w_per_m_k": {"100 K": 0.443, "150 K": 0.693, "200 K": 0.889, "250 K": 1.03, "300 K": 1.14, "400 K": 1.28, "500 K": 1.36, "600 K": 1.4}}, "dielectric_response": {"method": "Perturbation theory in r²SCAN+rVV10 by our DFT code, on a shifted 2×2×2 mesh, with the ions' part from the harmonic modes at Γ. One soft mode can dominate that part in a cell.", "known_error": "These weren't themselves checked against measurements. In 356 oxide cells both constants were a median 2% above those of a method in VASP, whose static constant erred by about 25% against measured oxides. That one was 1.6 to 1.8 times too high for five of nine films with much La or Zr, and only 0.4 to 0.6 of the four highest measured constants, those of Nb₂O₅, SrTa₂O₆, LaLuO₃ and a bismuth borate.", "electronic_dielectric_constant": 3.45, "static_dielectric_constant": 11.0, "mean_born_charges_e": {"Al": 2.9, "Hf": 4.66, "O": -2.06, "Ti": 4.24, "Zr": 4.72}}, "run_times": ["r²SCAN+rVV10 relaxation, perturbation theory with a field and Allen–Feldman sums in our DFT code (101 atoms): 492 s on 16 vCPUs (AMD EPYC)."]}